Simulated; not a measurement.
{"material": "amorphous SiO₂/largely crystalline HfO₂ with an oxide layer of 75% Ho and 25% Ti", "family": "dipole layers between amorphous silica and largely crystalline hafnia", "design": {"dopant": "Ti", "codopant": "Ho", "share": 75}, "added_cations_1e14_per_cm2": {"Ho": 5.44, "Ti": 1.81}, "method": "Learned potentials made this structure. NEP89 quenched the two films, and PET-MAD relaxed them, and then, with every mass set to 25 u, melted the middle of the stack at 5000 K, held it at 3200 K for 4.5 ps, cooled it to 1400 K in 9 ps and then to 100 K, and relaxed it. r²SCAN in our DFT code at 500 eV (PAW, Γ point, dipole correction) then relaxed it for up to 12 steps, towards 0.12 eV/Å. Atoms tagged 0 stayed where the potentials put them, and those tagged 2 moved as one body. The undoped stacks' and crystalline oxides' values were calculated beforehand in our DFT code, with the same PAW files. A threshold shift is the vacuum step of a blank, which is the same stack with a layer of HfO₂, less this stack's. The learned potential is poor for open 4f shells, so it melted Y in place of Ho, and only the DFT relaxation tells the two apart. There Ho is trivalent, with its 4f electrons held in the core, so their levels are left out of the gap.", "check_against_measurements": "This method missed its check: for six elements, differences between mean shifts were 0.32 V off, where 0.25 was allowed and predicting no change gives 0.44. That supports a large change's direction, and not its size. The other quantities are unchecked. No measured shift was compared for Ho. Measured with Ti alone, in other stacks: about +0.25 V for 1 nm of its oxide (Maeng et al., Applied Physics Letters 96, 082905, 2010).", "limits": "There is no silicon channel, gate metal or fixed charge, and the layer was put at the interface by hand. The potentials have no explicit long-range electrostatics. PET-MAD's energies favour large dipoles more than r²SCAN's do, so it probably exaggerates differences between layers. The slab's free faces can set its gap. The melt's height is fixed by an assumed volume for each oxide, which the added thickness mostly repeats.", "note": "This is one small glass. Its step scatters from glass to glass by 0.6 to 1.2 V, depending on the layer, so only the mean of many is a prediction. A state's shares are as our DFT code divides it among the atoms, and another division would give other shares.", "caution": "Some of these results are doubtful; see the notes after them.", "zero_of_the_shifts": "The blank only adds HfO₂ to HfO₂, which should shift nothing, yet its vacuum step lies 0.26 ± 0.05 V from that of the stack with no layer, for an unknown cause. So the zero of these shifts is unsure by about that much, and those from the blank were mostly more negative than the measured ones. This layer's mean shift is negative from the blank and positive from the stack with no layer, so the calculation doesn't show which way it moves a threshold.", "threshold_shift_of_all_cells_V": {"mean": -0.199, "standard_error": 0.074, "cells": 127, "mean_from_the_stack_with_no_layer": 0.061}, "r2SCAN": {"vacuum_step_hafnia_less_silica_eV": -1.277, "slab_gap_eV": 4.223, "highest_filled_state_shares": {"O": 0.95, "Si": 0.01, "Hf": 0.03, "Ho": 0.01, "Ti": 0.0}, "lowest_empty_state_shares": {"O": 0.24, "Si": 0.0, "Hf": 0.1, "Ho": 0.02, "Ti": 0.63}, "threshold_shift_V": 0.271, "largest_force_left_eV_per_angstrom": 0.444, "dopants": {"Ho": {"effective_coordination_number": 5.58, "oxygen_bond_angstrom": 2.27, "share_of_its_oxygens_on_Si": 0.41, "share_of_its_oxygens_on_Hf": 0.67}, "Ti": {"effective_coordination_number": 4.72, "oxygen_bond_angstrom": 1.876, "share_of_its_oxygens_on_Si": 0.3, "share_of_its_oxygens_on_Hf": 0.6}}, "Si_O_Si_bridges": 42, "oxygens_on_one_Si": 12, "O_O_bonds": 0}, "structure_from_the_learned_potentials": {"cell_angstrom": [10.5, 10.5, 29.0], "elements": "O Si O Si O O O O O O Si O Si O O O O Si O Si O O O Si O O Si O O O O Si Si Si O O Si O Si O O O O O O O Si Si Si O Si O Si Si O Si O O O O Si O Si Si O O O O O O Si O O Hf O O Hf Hf Hf Hf O Hf O O Hf O Hf Hf Hf Hf O Hf O O O Hf O O Hf Hf O O O O O O O O O O O Hf Hf O O O O O Hf O Hf Hf O Hf Hf O O O Hf O O O O O O O Hf O O O O O O O Ho O O O O O Ho O O O O O O Ho Ho O Ho Ti O Ho Ti", "tags": "011100111010010010100100011001100000111000110001110100000111101111111011211212222112122221111221122112222122121211212221211211122221121111121211111111111111111111111", "positions_angstrom": [[3.092, 1.121, 7.602], [0.154, 8.763, 11.644], [5.856, 4.823, 11.989], [5.97, 8.984, 10.933], [2.183, 6.984, 5.811], [3.866, 6.94, 7.852], [1.818, 2.5, 9.246], [10.222, 7.927, 10.297], [2.663, 5.197, 9.857], [9.058, 6.115, 8.52], [2.92, 9.978, 11.068], [5.565, 9.463, 7.444], [1.804, 0.98, 8.568], [0.212, 5.483, 10.356], [3.583, 2.873, 5.788], [0.832, 9.074, 6.45], [8.208, 1.184, 10.126], [8.568, 6.41, 7.01], [2.123, 10.395, 9.682], [7.041, 9.083, 8.005], [3.903, 4.361, 8.085], [10.372, 8.221, 13.161], [1.005, 6.893, 8.123], [4.42, 4.039, 6.571], [9.868, 6.897, 6.12], [7.922, 5.256, 15.743], [5.54, 3.358, 11.28], [9.535, 0.22, 5.441], [8.294, 2.97, 8.071], [4.024, 3.194, 10.74], [4.397, 9.322, 10.657], [8.001, 0.454, 5.974], [0.483, 0.132, 6.176], [3.167, 1.306, 5.997], [6.786, 10.088, 5.236], [8.024, 4.979, 6.387], [5.09, 6.274, 11.734], [8.217, 7.857, 14.99], [8.309, 1.343, 14.44], [7.524, 7.674, 7.252], [7.779, 2.079, 5.796], [0.487, 0.898, 7.623], [6.866, 8.826, 9.577], [8.85, 2.835, 14.891], [7.997, 10.326, 7.503], [5.934, 3.531, 6.778], [3.774, 6.914, 6.207], [8.128, 2.745, 9.696], [2.53, 3.59, 10.202], [1.78, 8.934, 11.633], [7.532, 3.424, 6.719], [5.974, 7.638, 11.847], [3.947, 5.738, 8.958], [5.308, 9.598, 5.847], [4.627, 8.132, 5.495], [0.841, 7.464, 6.599], [4.285, 0.281, 5.429], [6.609, 3.216, 10.075], [6.862, 10.081, 11.765], [9.667, 10.059, 11.518], [8.283, 0.396, 11.543], [4.343, 5.45, 5.743], [10.392, 6.639, 9.319], [7.185, 6.676, 15.253], [9.232, 3.46, 10.671], [1.477, 3.601, 11.478], [3.755, 6.304, 12.659], [4.998, 6.168, 10.075], [8.374, 1.407, 12.804], [1.712, 0.873, 5.364], [10.429, 4.298, 11.398], [6.781, 1.412, 15.002], [3.705, 3.029, 21.757], [6.402, 4.876, 17.629], [3.158, 3.007, 14.12], [8.906, 8.276, 23.712], [1.217, 4.671, 18.45], [10.203, 3.025, 23.34], [2.291, 8.277, 22.239], [4.955, 3.025, 23.341], [6.426, 10.025, 21.95], [9.567, 3.989, 16.438], [2.893, 8.325, 16.477], [8.955, 6.524, 21.754], [8.904, 9.896, 19.526], [8.906, 1.278, 23.712], [10.202, 6.524, 23.34], [10.204, 10.024, 23.341], [7.54, 1.275, 22.236], [3.431, 3.497, 16.004], [2.4, 8.348, 20.103], [3.937, 2.848, 19.688], [7.975, 3.339, 17.718], [8.955, 10.024, 21.754], [3.657, 8.278, 23.715], [8.928, 3.172, 19.633], [0.191, 8.428, 16.229], [3.656, 4.782, 23.716], [2.29, 4.778, 22.24], [3.573, 6.673, 19.67], [4.96, 5.989, 18.468], [0.847, 4.775, 23.762], [3.656, 1.278, 23.714], [8.906, 4.777, 23.712], [1.178, 6.527, 21.951], [9.985, 5.519, 17.712], [8.956, 3.025, 21.753], [6.099, 8.274, 23.76], [6.0, 7.159, 16.268], [6.428, 3.025, 21.951], [2.435, 1.376, 20.012], [4.954, 10.024, 23.341], [1.235, 8.423, 17.942], [7.795, 8.222, 20.119], [6.098, 1.275, 23.762], [5.464, 3.326, 18.517], [1.177, 3.025, 21.952], [1.177, 10.027, 21.952], [7.541, 4.775, 22.236], [3.127, 5.432, 15.282], [2.29, 1.276, 22.24], [9.054, 6.396, 19.544], [6.273, 6.16, 14.035], [7.54, 8.276, 22.237], [3.909, 9.985, 19.66], [10.386, 4.718, 20.004], [5.039, 1.142, 19.649], [3.705, 10.026, 21.756], [4.954, 6.524, 23.34], [6.426, 6.525, 21.949], [3.706, 6.528, 21.756], [7.72, 4.71, 20.102], [2.011, 6.519, 18.293], [0.848, 8.276, 23.764], [9.203, 0.081, 14.906], [2.503, 10.038, 18.231], [1.395, 1.293, 18.035], [1.937, 0.813, 16.22], [2.756, 4.725, 20.072], [0.848, 1.274, 23.764], [10.441, 2.809, 18.205], [6.098, 4.774, 23.762], [8.188, 1.324, 20.05], [10.159, 8.041, 19.186], [2.066, 4.796, 13.471], [3.235, 0.608, 12.127], [0.019, 10.445, 18.474], [4.373, 1.589, 16.169], [4.914, 8.278, 19.829], [4.222, 9.64, 14.73], [6.725, 3.95, 14.151], [10.344, 4.749, 12.923], [1.072, 4.012, 16.204], [4.928, 9.924, 17.636], [2.69, 3.112, 18.019], [7.642, 6.427, 18.157], [5.443, 4.109, 15.947], [6.203, 1.309, 17.496], [6.372, 8.208, 18.243], [7.602, 10.056, 18.059], [4.179, 7.289, 14.908], [9.729, 8.821, 14.808], [5.81, 2.468, 12.59], [4.473, 1.15, 13.798], [3.478, 10.112, 16.363]]}, "structure_after_r2SCAN": {"cell_angstrom": [10.5, 10.5, 29.0], "elements": "O Si O Si O O O O O O Si O Si O O O O Si O Si O O O Si O O Si O O O O Si Si Si O O Si O Si O O O O O O O Si Si Si O Si O Si Si O Si O O O O Si O Si Si O O O O O O Si O O Hf O O Hf Hf Hf Hf O Hf O O Hf O Hf Hf Hf Hf O Hf O O O Hf O O Hf Hf O O O O O O O O O O O Hf Hf O O O O O Hf O Hf Hf O Hf Hf O O O Hf O O O O O O O Hf O O O O O O O Ho O O O O O Ho O O O O O O Ho Ho O Ho Ti O Ho Ti", "tags": "011100111010010010100100011001100000111000110001110100000111101111111011211212222112122221111221122112222122121211212221211211122221121111121211111111111111111111111", "positions_angstrom": [[3.092, 1.121, 7.602], [0.164, 8.681, 11.591], [5.996, 4.739, 11.747], [5.951, 8.947, 10.883], [2.183, 6.984, 5.811], [3.866, 6.94, 7.852], [1.796, 2.488, 9.273], [10.254, 7.908, 10.222], [2.65, 5.196, 9.854], [9.058, 6.115, 8.52], [2.927, 9.935, 11.011], [5.565, 9.463, 7.444], [1.804, 0.98, 8.568], [0.148, 5.444, 10.387], [3.583, 2.873, 5.788], [0.832, 9.074, 6.45], [8.281, 1.086, 10.042], [8.568, 6.41, 7.01], [2.12, 10.355, 9.638], [7.041, 9.083, 8.005], [3.903, 4.361, 8.085], [10.398, 7.997, 13.043], [1.005, 6.893, 8.123], [4.42, 4.039, 6.571], [9.868, 6.897, 6.12], [8.136, 5.217, 15.398], [5.518, 3.263, 11.178], [9.535, 0.22, 5.441], [8.294, 2.97, 8.071], [3.978, 3.168, 10.737], [4.377, 9.232, 10.586], [8.001, 0.454, 5.974], [0.483, 0.132, 6.176], [3.167, 1.306, 5.997], [6.786, 10.088, 5.236], [8.024, 4.979, 6.387], [5.208, 6.205, 11.686], [8.173, 7.916, 14.872], [8.351, 1.102, 14.318], [7.524, 7.674, 7.252], [7.779, 2.079, 5.796], [0.487, 0.898, 7.623], [6.896, 8.818, 9.565], [8.754, 2.622, 14.77], [7.997, 10.326, 7.503], [5.934, 3.531, 6.778], [3.774, 6.914, 6.207], [8.098, 2.649, 9.655], [2.488, 3.6, 10.23], [1.772, 8.936, 11.614], [7.532, 3.424, 6.719], [6.042, 7.605, 11.772], [3.947, 5.738, 8.958], [5.308, 9.598, 5.847], [4.627, 8.132, 5.495], [0.841, 7.464, 6.599], [4.285, 0.281, 5.429], [6.531, 2.983, 9.954], [6.79, 10.097, 11.706], [9.613, 9.929, 11.533], [8.266, 0.308, 11.461], [4.343, 5.45, 5.743], [10.4, 6.589, 9.309], [7.298, 6.583, 14.973], [9.136, 3.419, 10.652], [1.417, 3.595, 11.502], [3.903, 6.185, 12.63], [5.019, 6.176, 10.032], [8.366, 1.344, 12.698], [1.712, 0.873, 5.364], [10.345, 4.238, 11.4], [6.877, 0.856, 14.906], [3.798, 2.829, 21.395], [6.536, 4.726, 17.247], [3.318, 2.778, 14.06], [8.999, 8.075, 23.349], [1.296, 4.478, 18.12], [10.296, 2.824, 22.977], [2.384, 8.077, 21.876], [5.048, 2.825, 22.979], [6.519, 9.825, 21.587], [9.58, 3.888, 16.114], [2.983, 8.077, 16.242], [9.048, 6.324, 21.391], [9.007, 9.685, 19.181], [8.998, 1.077, 23.349], [10.295, 6.324, 22.977], [10.297, 9.824, 22.978], [7.633, 1.075, 21.874], [3.93, 3.301, 15.874], [2.509, 8.181, 19.73], [3.968, 2.653, 19.299], [7.997, 3.193, 17.445], [9.048, 9.823, 21.392], [3.75, 8.078, 23.352], [9.022, 2.972, 19.274], [0.256, 8.168, 16.032], [3.749, 4.581, 23.353], [2.383, 4.578, 21.878], [3.678, 6.476, 19.326], [5.117, 5.762, 18.23], [0.94, 4.575, 23.399], [3.749, 1.078, 23.352], [8.999, 4.576, 23.35], [1.27, 6.327, 21.588], [10.083, 5.353, 17.438], [9.049, 2.825, 21.391], [6.192, 8.074, 23.397], [6.053, 6.788, 16.033], [6.521, 2.824, 21.588], [2.521, 1.223, 19.641], [5.047, 9.824, 22.978], [1.364, 8.252, 17.693], [7.878, 8.016, 19.766], [6.191, 1.074, 23.4], [5.293, 3.157, 17.828], [1.27, 2.825, 21.59], [1.27, 9.827, 21.589], [7.634, 4.575, 21.874], [3.31, 5.15, 15.275], [2.382, 1.076, 21.878], [9.163, 6.21, 19.208], [6.507, 6.07, 13.685], [7.633, 8.075, 21.874], [4.048, 9.808, 19.3], [10.504, 4.49, 19.683], [5.147, 1.016, 19.273], [3.798, 9.826, 21.394], [5.046, 6.324, 22.977], [6.519, 6.324, 21.587], [3.799, 6.328, 21.393], [7.802, 4.505, 19.752], [2.088, 6.315, 18.006], [0.941, 8.075, 23.401], [9.457, -0.012, 14.705], [2.621, 9.906, 17.907], [1.459, 1.093, 17.594], [1.977, 0.472, 15.826], [2.851, 4.507, 19.708], [0.941, 1.074, 23.401], [10.507, 2.634, 17.794], [6.191, 4.574, 23.399], [8.281, 1.123, 19.682], [10.268, 7.862, 18.928], [1.933, 4.38, 13.72], [3.304, 0.583, 12.022], [0.122, 10.254, 18.147], [4.47, 1.266, 15.926], [5.011, 8.081, 19.509], [4.302, 9.38, 14.445], [7.123, 3.947, 13.664], [10.109, 4.517, 12.95], [0.985, 3.93, 15.685], [5.049, 9.665, 17.35], [2.7, 2.911, 17.603], [7.764, 6.243, 17.819], [5.854, 3.879, 15.453], [6.322, 1.01, 17.162], [6.471, 7.989, 17.941], [7.715, 9.805, 17.72], [4.238, 7.038, 14.703], [9.804, 8.691, 14.657], [5.868, 2.429, 12.508], [4.635, 0.975, 13.632], [3.563, 9.874, 16.042]]}, "notes_on_the_results": {"known_limit": "Where our DFT code holds a lanthanide's 4f shell in the core, it uses pslibrary's PAW files with an added f projector. That projector was set by agreement with VASP, so a repeat in VASP isn't wholly independent. "}, "run_times": ["melt and quench of 2 cells with the learned potential PET-MAD, 64 runs (165 atoms): 2,099 to 6,058 s each on 4 vCPUs (AMD EPYC, Intel Xeon).", "r²SCAN relaxation in our DFT code, 128 runs (165 atoms): 140 to 911 s each on 16 vCPUs (AMD EPYC, Intel Xeon).", "HSE06 single point in our DFT code, 4 runs (165 atoms): 481 to 736 s each on 16 vCPUs (AMD EPYC)."]}